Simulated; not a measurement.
{"formula": "Sn3As2Te2S4", "space_group": "R-3m", "property": "band gap", "method": {"name": "HSE06, without phonons or spin–orbit coupling, but for the values that name the coupling", "program": "dft"}, "notes": ["The change that spin–orbit coupling makes to the gap is from HSE06 made self-consistent with it.", "Coordinates of k are in the reciprocal axes of the conventional cell.", "The remaining notes are on the crystal's structure and ground state.", "The ground state's two gaps alone don't show whether spin–orbit coupling has inverted the bands."], "caution": "Some of these results are doubtful; see the notes after them.", "structure": {"cell": {"a": 3.999, "c": 59.01}, "sites": [["Sn", "3a", 0, 0, 0], ["Sn", "6c", 0, 0, 0.2751], ["As", "6c", 0, 0, 0.4461], ["Te", "6c", 0, 0, 0.1939], ["S", "6c", 0, 0, 0.0856], ["S", "6c", 0, 0, 0.3622]], "relaxed_in": "r²SCAN+rVV10", "starting_structure": "a calculated one, made by putting other elements into a structure from the Materials Project or the Crystallography Open Database and relaxing it with the learned potential PET-OMat"}, "values": {"band_gap_eV": 0.23, "gap_type": "direct", "valence_top_at": "zone-boundary point k = (0, 0, 1.5)", "conduction_bottom_at": "zone-boundary point k = (0, 0, 1.5)", "least_direct_gap_eV": 0.23, "band_gap_with_spin_orbit_eV": 0.19, "gap_type_with_spin_orbit": "indirect", "least_direct_gap_with_spin_orbit_eV": 0.22}, "ground_state": {"method": "r²SCAN+rVV10", "program": "dft", "energy_above_hull_meV_per_atom": 87, "band_gap_eV": 0.13, "band_gap_with_spin_orbit_eV": 0.08, "magnetic_order": "none"}, "notes_on_the_results": {"notes": ["In so narrow a gap the coupling may have inverted the bands, which this calculation doesn't check."], "on_the_method": {"known_error": "In our tests on 27 semiconductors to which it gave under 1 eV, HSE06 missed the measured gap by 0.2 eV on average."}}, "run_times": {"this_property": ["HSE06 single point with band energies, 3 runs (11 atoms, 64 k-points): from 26 s to 38 s (both of those: bands at 3 k-points) on 16 vCPUs, summing to 97 s.", "HSE06+SOC single point with band energies, 3 runs (11 atoms, 64 k-points, bands at 3 k-points): 2.8 to 6.0 min each on 32 vCPUs, summing to 12 min.", "Together these used 6.6 vCPU-hours."]}}